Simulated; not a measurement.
{"formula": "Gd2AuAl6Si4", "space_group": "R-3m", "property": "Mössbauer parameters", "of": {"nucleus": "155Gd"}, "method": {"name": "r²SCAN", "program": "dft", "known_error": "In our tests its isomer shifts missed 17 measured ones by 0.02 mm/s on average, of a range of 0.7."}, "notes": ["The parameters are for atoms at rest. Velocities are for the γ ray of 86.5 keV. The coupling is eQVzz, for the ground level's tabulated quadrupole moment Q of +1270 mb (Stone, IAEA, INDC(NDS)-0833, 2021).", "The isomer shift is against a source in SmPd₃, from the density at the nucleus by a straight line that is fitted to the measured shifts of 17 sites. Thirteen of those sites are in closely related silicides, and none is in an oxide. In our tests on three metals, Vzz was 0.4 to 1.6 times the measured one.", "Spin–orbit coupling is left out, which can move the gradients at and beside Gd and Au. In our tests it moved some heavy elements' by next to nothing, and Bi's in Bi₂Se₃ by over half.", "The gradients are those of the magnetic state, whose order, uneven filling of the orbitals or slight distortion can give a site a gradient or an asymmetry that the structure's symmetry forbids.", "The remaining notes are on the crystal's structure and ground state.", "r²SCAN can choose the wrong magnetic order in a metal."], "caution": "The crystal's structure or ground state is in some doubt; see the notes after the results.", "values": {"sites": {"Gd": {"isomer_shift_mm_per_s": 0.56, "quadrupole_coupling_mm_per_s": 0.06, "Vzz_1e21_V_per_m2": 0.134, "asymmetry": 0, "Vzz_axis": "along c"}}}, "structure": {"cell": {"a": 4.185, "c": 50.895}, "sites": [["Gd", "6c", 0, 0, 0.4341], ["Au", "3a", 0, 0, 0], ["Al", "6c", 0, 0, 0.051], ["Al", "6c", 0, 0, 0.1851], ["Al", "6c", 0, 0, 0.3172], ["Si", "6c", 0, 0, 0.1354], ["Si", "6c", 0, 0, 0.2668]], "relaxed_in": "r²SCAN", "starting_structure": "a measured one from the Crystallography Open Database"}, "ground_state": {"method": "r²SCAN", "program": "dft", "energy_above_hull_meV_per_atom": 0, "magnetic_order": "ferromagnetic", "kind_of_order_is_decided_in_this_method": false}, "notes_on_the_results": {"notes": ["No hyperfine field is given, since in our tests at Eu and Gd its contact part was 3 to 8 times the whole measured field.", "The remaining notes are on the crystal's structure and ground state.", "The magnetic order is undecided, since the lowest states are too close to rank with confidence."]}, "run_times": {"this_property": ["r²SCAN single point with electric field gradients, 2 runs (13 atoms, spin-polarised): 27 s (361 k-points) and 30 s (675 k-points) on 16 vCPUs (AMD EPYC)."]}}